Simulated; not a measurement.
{"formula": "La2W3Si4", "space_group": "P2_1/c", "property": "relaxed structure and formation energy", "method": {"name": "r²SCAN", "program": "our DFT code", "known_error": "On alloys and other crystals with few anions or none in our tests, it missed measured formation enthalpies by 0.05 eV per atom and volumes by 1.5% on average. Its competing phases and elements may have used any of our builds. Put on one zero, their energies agreed within 0.13 meV per atom in nine of ten, but about one magnetic run in fifty ended in another state."}, "notes": ["A learned potential took the relaxation's first steps, and DFT finished it. No distortion of lower symmetry was looked for, except any that an order of spins or orbitals brings, so the crystal may be unstable against one.", "The values with spin–orbit coupling rest on a further run, with no atom moved. All the others leave it out. In our tests on six compounds, our DFT code and VASP differed by 0.01 eV per atom on average in the coupling's effect on the formation energy.", "The hull is built from a list of measured and predicted phases of these elements, in the same method. Most of those were relaxed by a learned potential and then loosely by DFT, which in a few left the potential's cell as it was.", "In our tests the cohesive energies of 22 transition metals missed by 0.4 eV per atom on average, and a compound carries its elements' errors in proportion.", "The states at the Fermi level are averaged over about 0.1 eV.", "A label such as W1 counts that element's sites, in the structure's order.", "The formation energy is relative to double hcp La, bcc W and diamond Si.", "Our list of phases has no other structure of this formula, so none was compared."], "structure": {"cell": {"a": 6.997, "b": 7.051, "c": 6.986, "beta": 109.2}, "sites": [["La", "4e", 0.3169, 0.1649, 0.4416], ["W", "2a", 0, 0, 0], ["W", "4e", 0.2365, 0.6574, 0.2486], ["Si", "4e", 0.0074, 0.6341, 0.8734], ["Si", "4e", 0.3965, 0.5539, 0.6214]], "relaxed_in": "r²SCAN", "before_relaxation": {"source": "a guess, made by putting other elements into a known structure and scaling its cell", "space_group": "P2_1/c", "cell": {"a": 7.053, "b": 7.122, "c": 6.94, "beta": 108.84}, "sites": [["La", "4e", 0.3089, 0.17, 0.4374], ["W", "2a", 0, 0, 0], ["W", "4e", 0.2497, 0.6621, 0.2515], ["Si", "4e", 0.0057, 0.6312, 0.8729], ["Si", "4e", 0.4093, 0.5456, 0.6308]]}}, "values": {"formation_energy_eV_per_atom": -0.339, "energy_above_hull_meV_per_atom": 143, "cohesive_energy_eV_per_atom": 5.94, "band_gap_eV": 0.0, "states_at_fermi_level_per_eV_per_atom": 0.37, "unenhanced_sommerfeld_coefficient_mJ_per_K2_per_mol_of_atoms": 0.86, "density_g_per_cm3": 9.61, "volume_Å3_per_atom": 18.08, "magnetic_order": "none", "formation_energy_with_spin_orbit_eV_per_atom": -0.327, "band_gap_with_spin_orbit_eV": 0.0, "states_at_fermi_level_with_spin_orbit_per_eV_per_atom": 0.36, "dimensions_of_bonding": 3, "is_polar": false, "nearest_neighbours_Å": {"W–Si": 2.53, "La–Si": 2.92}, "neighbours": {"La": "7 Si at 2.92 to 3.15 Å, 8 W at 3.30 to 3.80 Å and 3 La (1 at 3.36 and 2 at 3.69 Å)", "W1": "6 Si (2 at 2.65, 2 at 2.73 and 2 at 2.76 Å), 4 W (2 at 2.99 and 2 at 3.11 Å) and 4 La at 3.36 Å", "W2": "6 Si at 2.53 to 2.85 Å, 2 W at 2.99 and 3.11 Å and 6 La at 3.30 to 3.80 Å [2 more W at 3.73 Å]", "Si1": "5 W at 2.53 to 2.76 Å, 1 Si at 2.61 Å and 3 La (2 at 2.95 and 1 at 2.97 Å)", "Si2": "4 W at 2.58 to 2.85 Å, 1 Si at 2.68 Å and 4 La at 2.92 to 3.15 Å"}, "lowest_mixture_of_other_formulas": [{"formula": "La3Si5", "space_group": "P-62c", "share_of_atoms": 0.593, "formation_energy_eV_per_atom": -0.753, "structure_is_by_analogy": true}, {"formula": "W2Si", "space_group": "Fddd", "share_of_atoms": 0.222, "formation_energy_eV_per_atom": -0.158, "structure_is_from": "OQMD"}, {"formula": "W", "share_of_atoms": 0.185}], "energy_above_that_mixture_meV_per_atom": 143}, "notes_on_the_results": {"notes": ["No lower state came from starting with parallel or opposed spins."]}, "run_times": {"relaxation_and_ground_state": ["The learned potential PET-MAD, first guess at the structure, which DFT may not use (18 atoms): 14 s on 4 vCPUs (AMD EPYC).", "Our DFT code, r²SCAN single point (18 atoms, 36 k-points, spin-polarised): 23 s on 4 vCPUs (Intel Xeon).", "Our DFT code, r²SCAN single point, 12 runs: from 4 s (18 atoms, 96 k-points, light settings) to 46 s (18 atoms, 96 k-points, spin-polarised, light settings) on 16 vCPUs, summing to 4.4 min.", "Our DFT code, r²SCAN relaxation (18 atoms, 128 k-points, 5 steps): 25 s on 16 vCPUs (Intel Xeon).", "Our DFT code, r²SCAN single point with band energies (18 atoms, 144 k-points, bands at 222 k-points): 59 s on 16 vCPUs (Intel Xeon).", "Our DFT code, r²SCAN single point with density of states (18 atoms, 60 k-points, 480-point k-mesh for the density of states): 8 s on 16 vCPUs (AMD EPYC).", "Our DFT code, r²SCAN+SOC single point with density of states (18 atoms, 60 k-points, 480-point k-mesh for the density of states): 53 s on 16 vCPUs (AMD EPYC).", "Together these used 1.9 vCPU-hours."]}}